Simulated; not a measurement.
{"formula": "Tl2PbNiF6", "space_group": "Pmmn", "property": "Bader charges", "method": {"name": "r²SCAN+U (U = 2.4 eV on Ni), with Bader's analysis of the density", "program": "our DFT code", "known_error": "In our tests on over 100 crystals, our DFT code's and VASP's mean charges of an element differed by 0.01 e in the median, and by about 0.3 e at most, in perchlorates, where our DFT code's match a calculation with all the electrons."}, "notes": ["A Bader charge is not an oxidation state: in a salt it's usually smaller, and in an alloy it also counts how the atoms share the space.", "Our own script averages the atoms' charges, and gives any maximum of the density on a bond between two like atoms of a non-metal or metalloid to those atoms.", "The values leave out spin–orbit coupling.", "The remaining notes are on the crystal's structure and ground state.", "In our tests on five chlorides and bromides, the gap in r²SCAN with a U was up to 1.5 eV too narrow. We have tested no fluoride, whose gap may be several eV too narrow.", "With spin–orbit coupling a gap in r²SCAN+U is usually too narrow, so it needn't be nearer the real one than the gap without.", "r²SCAN+U can choose the wrong magnetic order, or give one to a crystal that really has none."], "caution": "The crystal's structure or ground state is in some doubt; see the notes after the results.", "structure": {"origin_choice": 2, "cell": {"a": 5.999, "b": 8.748, "c": 6.554}, "sites": [["Tl", "4e", 0.25, 0.0229, 0.2112], ["Pb", "2a", 0.25, 0.25, 0.7117], ["Ni", "2b", 0.25, 0.75, 0.7807], ["F", "4e", 0.25, 0.5198, 0.7965], ["F", "4f", 0.5043, 0.25, 0.0059], ["F", "4f", 0.5093, 0.25, 0.4289]], "relaxed_in": "r²SCAN+U (U = 2.4 eV on Ni)", "starting_structure": "a calculated one from the Alexandria database"}, "values": {"mean_charges_e": {"Tl": 0.87, "Pb": 1.59, "Ni": 1.49, "F": -0.8}, "mean_basin_volumes_Å3": {"Tl": 28.5, "Pb": 20.9, "Ni": 8.7, "F": 14.2}}, "ground_state": {"method": "r²SCAN+U", "program": "our DFT code", "energy_above_hull_meV_per_atom": 36, "magnetic_order": "antiferromagnetic"}, "notes_on_the_results": {"notes": ["The remaining notes are on the crystal's structure and ground state.", "The ground state's band edges weren't searched for again with spin–orbit coupling, so its gap with that may be too wide."]}, "run_times": {"this_property": ["Our DFT code, r²SCAN+U single point with Bader charges (40 atoms, 60 k-points, spin-polarised): 29 s on 16 vCPUs (AMD EPYC)."]}}